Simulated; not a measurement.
{"formula": "Mo2O3", "space_group": "R-3c", "property": "vacancy", "of": {"defect": "O vacancy", "charge": 0}, "method": {"name": "r²SCAN+U (U = 2.7 eV on Mo) supercell, relaxed in a fixed cell", "program": "dft", "known_error": ""}, "notes": ["It is in an antiferromagnetic supercell of 80 atoms that repeats every 10.6 Å.", "With a U, the energy of elemental O has a shift that is fitted to measured formation enthalpies.", "In the compound the chemical potential of O is at most its element's, and wherever it is lower, the vacancy costs less by as much.", "Only the neutral defect was calculated, though in a crystal with a gap a charged one may cost less.", "The remaining notes are on the crystal's structure and ground state.", "The gap in r²SCAN+U may be too narrow, but a U on Mo or W can also open a gap in a crystal that is really a metal.", "r²SCAN+U can choose the wrong magnetic order, or give one to a crystal that really has none."], "caution": "Some of these results are doubtful; see the notes after them.", "values": {"formation_energy_with_its_atom_put_in_its_element_eV": 5.31, "element_as": "O₂'s fitted energy", "change_of_net_moment_muB": 0.0}, "structure": {"cell": {"a": 5.293, "c": 14.885}, "sites": [["Mo", "12c", 0, 0, 0.1546], ["O", "18e", 0.3099, 0, 0.25]], "relaxed_in": "r²SCAN+U (U = 2.7 eV on Mo)", "starting_structure": "a calculated one from the Open Quantum Materials Database"}, "ground_state": {"method": "r²SCAN+U", "program": "dft", "energy_above_hull_meV_per_atom": 0, "magnetic_order": "antiferromagnetic"}, "notes_on_the_results": {"notes": ["Relaxing moves the nearest atoms: 4 Mo by 0.12 Å inwards on average.", "The crystal's gap in r²SCAN+U is 3.40 eV, and the vacancy leaves 2.0 empty states in it, about 2.4 eV above the valence band. Its filled levels lie in the valence band or near it, so any electrons that it frees lie that low, which doesn't rule out a deep donor.", "Taken as a simple anion's, the vacancy frees two electrons. A U can hold them on single atoms, so relaxations were started with them on chosen atoms, and with none chosen. In the lowest, no single atom with a U takes up much of them. Every start ended in that state. Other placements may be lower.", "A learned potential (PET-OMat) gave DFT its first guess, and found no other low minimum by pushing the atoms around this vacancy.", "The remaining notes are on the crystal's structure and ground state.", "The crystal's relaxation moved far from the starting structure.", "The lowest calculated mixture of competing phases rests on the fitted energy of Mo, with which that metal's compounds are usually off by 0.1 eV for each of its atoms, and seldom by over 0.3. Alloys and other metal-rich compounds of Mo are left out in r²SCAN+U, and one of them might lower the mixture.", "A U works against bonds between atoms of Mo or W, and favours moments in their place. In this crystal, atoms of Mo or W have moments, and their polyhedra share edges or faces. Not all such neighbours really bond. But if these do, their moments, their couplings and the gap may be false, and a form with shorter bonds may be more stable. An oxide may also seem much more stable than it is: of 36 with such moments, the U lowered the energy above the hull in 28, and by over 100 meV per atom in 11."]}, "run_times": {"this_property": ["The learned potential PET-OMat, relaxations of a supercell with a vacancy (79 atoms, 1 defect position): 67 s on 16 vCPUs (AMD EPYC).", "r²SCAN+U relaxation in a fixed cell, 2 runs (79 atoms, 9 k-points, spin-polarised, 5 steps): 1.7 to 2.0 min each on 16 vCPUs.", "r²SCAN+U relaxation in a fixed cell, 2 runs (9 k-points, spin-polarised, 4 steps): 5 s (80 atoms) and 6 s (79 atoms) on one H100 GPU.", "r²SCAN+U single point, 3 runs (spin-polarised): from 9 s (10 atoms, 128 k-points) to 10 min (79 atoms, 16 k-points) on 4 vCPUs (Intel Xeon), summing to 11 min.", "Together these used 2.0 vCPU-hours and 11 s of an H100.", "Its runs, timed or not, include those on the perfect crystal, but not any shared ones behind its element's energy."]}}